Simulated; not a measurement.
{"property": "the formation energy and dipole of a step, from a vicinal face", "crystal": "hcp Ru", "terrace": "(10-11)", "step": "the step along [-12-10] (that of faces tilted towards (0001))", "vicinal_face": "(20-23)", "PBEsol_sizes_ang": {"terraces' width": 10.78, "step's period": 2.69, "step's height": 2.04}, "series": ["The step along [-12-10] (that of faces tilted towards (0001)) on Ru(10-11), by the terraces' width", "The step along [-12-10] (that of faces tilted towards (0001)) between (10-11) terraces, on the (20-23) faces of hcp crystals, by the crystal"], "method": "Plane-wave PAW DFT in VASP 6.6.1, in r²SCAN+rVV10, PBEsol, RPBE and LDA, with the dataset Ru (made for PBE), a cutoff of 400 eV and 0.3 eV of first-order Methfessel–Paxton smearing, from which the energies are extrapolated to none. In rVV10, b is 11.95. PBEsol relaxed the atoms, keeping their symmetry, until no force passed 0.008 eV/Å, with rough real-space projectors and 28 k-points in the whole zone. Each method's energy is a single point on that structure, stretched to the method's own bulk lattice, on 135 k-points in PBEsol and as dense a mesh in the others. Each slab's energy includes a small correction for the truncation of its Ewald sum. The runs have no spin. There is no spin–orbit, zero-point or thermal term. No reconstruction was tried, though some real faces and edges have one.", "definitions": "A vicinal face is a regular staircase of terraces and steps, each one layer high. The step's energy is the face's energy less that of its terraces, for each period or length of step, so it includes the steps' interaction at this spacing. The terraces' part is read from a straight line through the energies of relaxed flat slabs of 4 to 13 layers, whose single points have 840 k-points, at as many Ru atoms for the area projected on the terrace. That fit, and the mean that gives the terrace's work function, weight the thicker slabs more. A layer is a close pair of atomic planes, and the terrace ends in a whole pair. No rotation maps this terrace onto itself, so of two steps that descend opposite ways along its mirror line, only the sum of the energies is free of convention. Each one's own depends on our counting the terraces' area by perpendicular projection. The edge can end at different rows of atoms, and 2 such endings are given, from the lowest in PBEsol up. The dipole is the fall in the work function from the flat terrace's, times the face's area for each period of step and the vacuum's permittivity, and is positive with its positive end outward. Each slab was cut from the bulk crystal with a centre of inversion, so that its two faces are alike, and no atom is held. Lengths are in Å, and atoms are listed from the outermost in. Neighbours are those within 3.15 Å as cut. An atom's move and the mean change in its distances to them are from the slab as cut. Its d centre is the mean energy of its filled d states, relative to the Fermi level.", "known_errors": "This method missed our check against 13 measured step energies, some of which are free energies at high temperature. r²SCAN+rVV10's median error was 17% (PBEsol 11%, LDA 14%, RPBE 41%), within our mark of 20%, but only 61% of clearly different pairs came in the right order, where we asked for 80%. Its eight values on Cu, Ag, Pt and Pb were all within 20%, and two on TiN(100) within 31%. On Nb(110) it was five times the measured value, whose surface probably held oxygen. Its dipoles were 28% under the measured one on Cu(111), and 76% under on Pt(111). In PBEsol tests, steps' energies on Cu(111), Cu(100), Ru(0001), Mo(110) and Ir(111) stayed within ±1.5% in slabs 16 to 24 Å thick. Al's were up to 17% higher at 18 Å than at 24 Å with a denser k-mesh and wider smearing, and their dipoles were up to 3.5 times as large, or of the other sign. From 24 to 36 Å, four of Al's then stayed within ±3%, though their dipoles still moved by 10 to 28%. One on Ir(110) varied by ±9% from 18 to 30 Å, one on Pb(100) by ±10% from 18 to 24 Å, and one on Pb(111) by ±13% from 18 to 36 Å. On wide terraces of Cu and Ag, a k-mesh 1.7 times as dense each way moved them by 1 to 3%. Relaxing in each method moved those on Cu, Ru, Mo and TiN(100) by at most 0.5%. None of 13 steps found a lower structure when shaken in a cell twice as long.", "endings": [{"ending": "the first, in which the atom with fewest neighbours is Ru, with 7", "step_energy_meV_per_period": {"r²SCAN+rVV10": 389, "PBEsol": 400, "RPBE": 310, "LDA": 424}, "step_energy_meV_per_ang": {"r²SCAN+rVV10": 144.0, "PBEsol": 149.0, "RPBE": 113.5, "LDA": 158.4}, "agreement": "The methods agree on its sign, and their range is 30% of their mean.", "changes_in_PBEsol's_energy_per_period_in_numerical_checks": {"a slab about 13 Å thick in place of 18": "-19 meV (5%)", "a k-mesh about 1.25 times as coarse each way": "-5 meV (1%)", "the two flat slabs of the nearest thicknesses in place of the line through all": "+3 meV (1%)"}, "trial_with_spin": "In r²SCAN+rVV10, on the relaxation's k-mesh and begun with 1 μB on each transition-metal atom, the thinner slab kept no moment over 0.05 μB.", "vicinal_face's_surface_energy_J_per_m2": {"r²SCAN+rVV10": 3.659, "PBEsol": 3.513, "RPBE": 2.791, "LDA": 3.694}, "vicinal_face's_work_function_eV": {"r²SCAN+rVV10": 4.81, "PBEsol": 4.83, "RPBE": 4.54, "LDA": 5.08}, "step_dipole_debye_per_period": {"r²SCAN+rVV10": 0.182, "PBEsol": 0.175, "RPBE": 0.163, "LDA": 0.171}, "change_in_PBEsol's_dipole_on_the_thinner_slab": "+0.000 debye (0%)", "in_PBEsol": {"missing_neighbours_per_period_beyond_the_terraces'": 1.38, "estimate_from_the_terrace's_energy_and_square_roots_of_neighbour_counts_meV_per_period": 567, "fall_in_the_step's_energy_by_relaxation_meV_per_period": 90, "slab": {"face": "(20-23)", "atoms": {"Ru": 40}, "thickness_in_the_terrace's_layers": 9.0, "cell_ang": [[2.687, 0.0, 0.0], [1.343, 10.976, 0.0], [0.0, 0.0, 29.8]], "upper_face's_atoms_that_lack_neighbours": ["Ru at 2.02 7.74 23.65; 7 neighbours; moved by +0.00 -0.01 -0.15; bonds -2.9%; d centre -2.63 eV", "Ru at 3.36 5.67 22.99; 9 neighbours; moved by +0.00 +0.05 -0.06; bonds -1.2%; d centre -2.81 eV", "Ru at 0.67 3.01 22.80; 8 neighbours; moved by +0.00 +0.01 -0.11; bonds -1.4%; d centre -2.61 eV", "Ru at 2.02 0.89 22.12; 9 neighbours; moved by +0.00 +0.01 -0.03; bonds -0.7%; d centre -2.69 eV", "Ru at 3.36 9.22 22.03; 10 neighbours; moved by +0.00 -0.01 +0.02; bonds -0.7%; d centre -2.94 eV"]}}}, {"ending": "the second, in which the atom with fewest neighbours is Ru, with 7", "step_energy_meV_per_period": {"r²SCAN+rVV10": 477, "PBEsol": 480, "RPBE": 392, "LDA": 505}, "step_energy_meV_per_ang": {"r²SCAN+rVV10": 176.7, "PBEsol": 178.5, "RPBE": 143.8, "LDA": 188.6}, "agreement": "The methods agree on its sign, and their range is 24% of their mean.", "changes_in_PBEsol's_energy_per_period_in_numerical_checks": {"a slab about 13 Å thick in place of 18": "-7 meV (1%)", "a k-mesh about 1.25 times as coarse each way": "-6 meV (1%)", "the two flat slabs of the nearest thicknesses in place of the line through all": "+3 meV (1%)"}, "trial_with_spin": "In r²SCAN+rVV10, on the relaxation's k-mesh and begun with 1 μB on each transition-metal atom, the thinner slab kept up to 0.58 μB on an atom, and changed in energy by -10 meV for each period of step, with its terrace and all that lies beneath.", "vicinal_face's_surface_energy_J_per_m2": {"r²SCAN+rVV10": 3.706, "PBEsol": 3.556, "RPBE": 2.834, "LDA": 3.739}, "vicinal_face's_work_function_eV": {"r²SCAN+rVV10": 4.79, "PBEsol": 4.81, "RPBE": 4.52, "LDA": 5.06}, "step_dipole_debye_per_period": {"r²SCAN+rVV10": 0.203, "PBEsol": 0.19, "RPBE": 0.185, "LDA": 0.183}, "change_in_PBEsol's_dipole_on_the_thinner_slab": "+0.002 debye (1%)", "in_PBEsol": {"missing_neighbours_per_period_beyond_the_terraces'": 1.38, "estimate_from_the_terrace's_energy_and_square_roots_of_neighbour_counts_meV_per_period": 610, "fall_in_the_step's_energy_by_relaxation_meV_per_period": 71, "slab": {"face": "(20-23)", "atoms": {"Ru": 40}, "thickness_in_the_terrace's_layers": 9.0, "cell_ang": [[2.687, 0.0, 0.0], [1.343, 10.976, 0.0], [0.0, 0.0, 29.2]], "upper_face's_atoms_that_lack_neighbours": ["Ru at 2.69 8.01 23.07; 7 neighbours; moved by +0.00 +0.01 -0.13; bonds -2.4%; d centre -2.51 eV", "Ru at 2.69 5.38 22.93; 8 neighbours; moved by +0.00 +0.00 -0.12; bonds -1.9%; d centre -2.66 eV", "Ru at 1.34 3.29 22.27; 9 neighbours; moved by +0.00 +0.03 -0.03; bonds -0.8%; d centre -2.69 eV", "Ru at 1.34 0.64 22.06; 8 neighbours; moved by +0.00 +0.00 -0.09; bonds -1.3%; d centre -2.60 eV", "Ru at 1.34 9.47 21.44; 11 neighbours; moved by +0.00 -0.01 +0.04; bonds -0.6%; d centre -3.13 eV"]}}}], "terrace's_surface_energy_J_per_m2": {"r²SCAN+rVV10": 3.511, "PBEsol": 3.354, "RPBE": 2.674, "LDA": 3.523}, "terrace's_work_function_eV": {"r²SCAN+rVV10": 5.04, "PBEsol": 5.06, "RPBE": 4.74, "LDA": 5.3}, "bulk_lattices_ang": {"r²SCAN+rVV10": {"a": 2.701, "c": 4.253}, "PBEsol": {"a": 2.687, "c": 4.235}, "RPBE": {"a": 2.728, "c": 4.299}, "LDA": {"a": 2.675, "c": 4.219}}, "doubts": ["Some of these results are doubtful; see the notes after them."], "notes_on_the_results": {"doubts": ["Of the second ending: In r²SCAN+rVV10, spin lowers the thinner slab by 10 meV for each period of step, so that method's values, which are without spin, aren't of its lowest state. The other methods weren't tried with spin."]}, "run_times": ["r²SCAN+rVV10 fit of a bulk lattice, in VASP (2 atoms): 517 s on 16 vCPUs (AMD EPYC).", "PBEsol fit of a bulk lattice, in VASP (2 atoms): 189 s on 16 vCPUs (AMD EPYC).", "RPBE fit of a bulk lattice, in VASP (2 atoms): 158 s on 16 vCPUs (AMD EPYC).", "LDA fit of a bulk lattice, in VASP (2 atoms): 156 s on 16 vCPUs (AMD EPYC).", "PBEsol relaxation of a slab, in VASP, 2 runs (40 atoms): 478 to 566 s each on 32 vCPUs (AMD EPYC).", "r²SCAN+rVV10 single point of a slab, in VASP, 2 runs (40 atoms): 1,531 to 2,240 s each on 32 vCPUs (AMD EPYC).", "PBEsol relaxation of a slab, in VASP, 12 runs (8 to 28 atoms): 189 to 5,032 s each on 16 vCPUs (AMD EPYC).", "r²SCAN+rVV10 single point of a slab, in VASP, 13 runs (8 to 28 atoms): 288 to 5,317 s each on 16 vCPUs (AMD EPYC, Intel Xeon).", "PBEsol single point of a slab, in VASP, 4 runs (40 atoms): 588 to 944 s each on 32 vCPUs (AMD EPYC, Intel Xeon).", "PBEsol single point of a slab, in VASP, 12 runs (8 to 28 atoms): 205 to 2,542 s each on 16 vCPUs (AMD EPYC).", "RPBE single point of a slab, in VASP, 2 runs (40 atoms): 854 to 954 s each on 32 vCPUs (AMD EPYC, Intel Xeon).", "RPBE single point of a slab, in VASP, 10 runs (8 to 26 atoms): 185 to 3,189 s each on 16 vCPUs (AMD EPYC, Intel Xeon).", "LDA single point of a slab, in VASP, 2 runs (40 atoms): 858 to 1,044 s each on 32 vCPUs (AMD EPYC).", "LDA single point of a slab, in VASP, 10 runs (8 to 26 atoms): 128 to 3,159 s each on 16 vCPUs (AMD EPYC)."]}